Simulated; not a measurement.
{"formula": "Cs2KIn3F12", "space_group": "R-3m", "property": "Bader charges", "method": {"name": "r²SCAN, with Bader's analysis of the density", "program": "our DFT code", "known_error": "In our tests on over 100 crystals, our DFT code's and VASP's mean charges of an element differed by 0.01 e in the median, and by about 0.3 e at most, in perchlorates, where our DFT code's match a calculation with all the electrons."}, "notes": ["A Bader charge is not an oxidation state: in a salt it's usually smaller, and in an alloy it also counts how the atoms share the space.", "Our own script averages the atoms' charges, and gives any maximum of the density on a bond between two like atoms of a non-metal or metalloid to those atoms.", "The remaining notes are on the crystal's structure and ground state.", "The gap of a halide in r²SCAN is typically 25 to 35% too narrow, by our tests."], "structure": {"cell": {"a": 8.006, "c": 18.739}, "sites": [["Cs", "6c", 0, 0, 0.3819], ["K", "3a", 0, 0, 0], ["In", "9d", 0.5, 0, 0.5], ["F", "18h", 0.1283, 0.8717, 0.155], ["F", "18h", 0.1534, 0.8466, 0.7263]], "relaxed_in": "r²SCAN", "starting_structure": "a calculated one from the Alexandria database"}, "values": {"mean_charges_e": {"Cs": 0.95, "K": 0.91, "In": 2.2, "F": -0.78}, "mean_basin_volumes_Å3": {"Cs": 40.2, "K": 20.1, "In": 11.2, "F": 17.5}}, "ground_state": {"method": "r²SCAN", "program": "our DFT code", "energy_above_hull_meV_per_atom": 18, "magnetic_order": "none"}, "run_times": {"this_property": ["Our DFT code, r²SCAN single point with Bader charges (18 atoms, 5×5×5 k-mesh): 23 s on 4 vCPUs (Intel Xeon)."]}}